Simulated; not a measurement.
{"formula": "SrCaF4", "space_group": "R-3m", "property": "elastic stiffness", "method": {"name": "r²SCAN, from the stresses under strains of about 1% with the atoms relaxed, at 0 K", "program": "dft", "known_error": "In our tests of r²SCAN on semiconductors and insulators without moments, the bulk modulus was typically 6% from the measured one (167 crystals), and the shear modulus 4%, mostly too high (57)."}, "notes": ["The constants are the independent ones, in Voigt's notation, with x along a and y in the plane of a and b.", "The first three moduli are a polycrystal's, as Hill's means of Reuss's and Voigt's bounds, and they give the sound speeds and the Debye temperature. The hydrostatic bulk modulus is a single crystal's, in the limit of zero pressure. The minimum conductivity is Cahill's estimate of what vibrations alone would carry in the same solid fully disordered, at high temperature, and isn't the crystal's.", "An elastically stable crystal can still have unstable vibrations.", "The remaining notes are on the crystal's structure and ground state.", "The gap of a halide in r²SCAN is typically 25 to 35% too narrow, by our tests."], "structure": {"cell": {"a": 3.979, "c": 19.408}, "sites": [["Sr", "3a", 0, 0, 0], ["Ca", "3b", 0, 0, 0.5], ["F", "6c", 0, 0, 0.1292], ["F", "6c", 0, 0, 0.3794]], "relaxed_in": "r²SCAN", "starting_structure": "a calculated one from the Alexandria database"}, "values": {"bulk_modulus_GPa": 81.1, "shear_modulus_GPa": 37.6, "young_modulus_GPa": 97.6, "poisson_ratio": 0.3, "elastically_stable": true, "elastic_constants_GPa": {"C11": 126, "C12": 56.8, "C13": 59.0, "C33": 128, "C44": 44.3, "C14": 7.1}, "density_g_per_cm3": 3.81, "hydrostatic_bulk_modulus_GPa": 81.1, "bulk_modulus_bounds_GPa": [81.1, 81.1], "shear_modulus_bounds_GPa": [36.8, 38.4], "universal_anisotropy_index": 0.22, "bulk_over_shear_modulus": 2.16, "young_moduli_along_x_y_z_GPa": [88.1, 88.1, 90.2], "linear_compressibilities_along_x_y_z_per_TPa": [4.2, 4.2, 3.93], "longitudinal_sound_speed_km_per_s": 5.87, "transverse_sound_speed_km_per_s": 3.14, "mean_sound_speed_km_per_s": 3.51, "debye_temperature_K": 425, "minimum_lattice_thermal_conductivity_W_per_m_K": 1.1}, "measured": ["Measured on Ca0.5Sr0.5F2 (alloy, Fm-3m): Debye temperature 346 K (diffraction, X-ray Debye-Waller factor)."], "ground_state": {"method": "r²SCAN", "program": "dft", "energy_above_hull_meV_per_atom": 15, "magnetic_order": "none"}, "run_times": {"this_property": ["r²SCAN relaxation in a fixed cell for the elastic constants, 4 runs (6 atoms, 242 k-points): from 14 s (4 steps) to 17 s (3 steps) on 4 vCPUs (AMD EPYC), summing to 64 s."]}}